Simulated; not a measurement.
{"formula": "Ra5Al5Pb", "space_group": "P-6m2", "property": "optical response and colour of a metal", "method": {"name": "r²SCAN", "program": "dft", "known_error": "In our tests on 21 metals, its reflectance near 633 nm missed the measured one by 4 percentage points in the median, but by 19 to 28 in copper, TiN and AuAl₂, and in an earlier test by 38 in VN."}, "notes": ["The spectrum is that of independent particles, without local fields or spin–orbit coupling. The free electrons' damping isn't calculated, but taken as 0.1 eV. The transitions between bands are smeared by 0.1 eV, and their lifetimes, which would smooth peaks and dips, are left out.", "A reflectance is a flat surface's at normal incidence, and the colour is that of its mirror reflection in daylight. They and ε are means over polarisations. The film is free-standing and has that mean ε, and the sunlight is AM1.5G. The sphere is far smaller than the wavelength, and a value for a range is a mean over photon energy. The dip is the lowest clear local minimum from 390 to 750 nm, and its place is only rough.", "The lowest plasmon is taken as the first energy at which ε₁ rises through zero with an ε₂ under 2, or under 5 if that zero is sharp. The strongest peak of energy loss can lie far higher. Over 8 eV ε₁ often grazes zero, so the plasmon can be many eV wide, and another zero could have counted. Its energy hasn't been tested against measurement.", "The remaining notes are on the crystal's structure and ground state.", "Nearly all the compounds of Ra from which the hull is built are copies of like elements' compounds, so a missing competing phase is likelier than usual."], "values": {"unscreened_plasma_energy_of_free_electrons_eV": 1.85, "least_unscreened_plasma_energy_over_polarisations_eV": 1.54, "polarisation_of_plasmon_and_onset": "along c", "lowest_plasmon_eV": 9.25, "interband_onset_eV": null, "reflectance_percent": {"450 nm": 53, "550 nm": 55, "633 nm": 55, "650 nm": 55}, "permittivity_at_633_nm": {"ε1": 1.6, "ε2": 24}, "dip_in_reflectance": {"wavelength_nm": 430, "reflectance_percent": 51}, "interband_ε2": {"0.5 eV": 14, "0.75 eV": 20, "1 eV": 18, "1.25 eV": 22, "1.5 eV": 28, "2 eV": 23, "3 eV": 14, "5 eV": 3.0}, "colour_CIELAB": {"L*": 79, "a*": 0, "b*": 2, "C*": 2}, "sunlight_absorbed_by_an_opaque_piece_percent": 47, "daylight_through_a_10_nm_film_percent": 23, "width_of_hyperbolic_range_eV": 0.0, "absorption_of_a_small_sphere_in_water_um2_per_um3": {"400 to 700 nm": 15, "700 to 1350 nm": 4.0}, "mean_interband_ε2_from_800_to_2500_nm": 21}, "structure": {"cell": {"a": 6.444, "c": 11.131}, "sites": [["Ra", "1a", 0, 0, 0], ["Ra", "2h", "1/3", "2/3", 0.3309], ["Ra", "2i", "2/3", "1/3", 0.2025], ["Al", "2g", 0, 0, 0.3574], ["Al", "3k", 0.8044, 0.1956, 0.5], ["Pb", "1c", "1/3", "2/3", 0]], "relaxed_in": "r²SCAN", "starting_structure": "a calculated one, made by putting other elements into a structure from the Materials Project or the Crystallography Open Database, with its cell estimated from like compounds, by learned potentials and a fit to DFT's volumes"}, "ground_state": {"method": "r²SCAN", "program": "dft", "energy_above_hull_meV_per_atom": 0, "magnetic_order": "none"}, "notes_on_the_results": {"notes": ["The free electrons' plasma energy is 1.85 eV (1.5 across c and 2.4 along c). The plasmon is given for light polarised along c, where the crystal conducts best. That polarisation's ε₁ first rises through zero at 0.50 eV, but with an ε₂ of 18 that is too damped to count as a plasmon. The lowest zero that is sharp, or has little loss, is the plasmon at 9.25 eV.", "Up to 8 eV, the mean ε₂ of the transitions between bands has a local peak of 29 at 1.4 eV. For light polarised along c, the ε₂ of the transitions between bands is already over 1 at 0.3 eV, the lowest energy that is looked at, so no onset is given. A clear window, in which it stays under 1 just above the plasmon, is looked for only where the plasmon lies under 5 eV.", "At 633 nm, by axis, ε is −0.61 + 26i across c and 6.1 + 20i along c. Depending on the polarisation, it reflects 58% across c and 50% along c, a contrast of 8 points.", "The absorption of a small sphere of it in water has no strong, clear peak between 0.5 and 5 eV, but rises to 180 μm² per μm³ by 5 eV. The sphere's plasmon needs ε₁ near −3.5 and a small ε₂.", "From 1.94 eV to 2.57 eV, ε₁ is negative for one polarisation and positive for another, and that is the widest of several such stretches. But to count as hyperbolic it has to be larger in size than ε₂ in both, and no such range is 0.05 eV wide. Within that stretch it comes nearest at 2.10 eV, where ε is −2.4 + 23i across c and 2.0 + 20i along c."]}, "run_times": {"this_property": ["r²SCAN single point with independent-particle optics (11 atoms, 196 k-points, 131 empty bands, k·p interpolation between the k-points): 54 min on 4 vCPUs (Intel Xeon)."]}}